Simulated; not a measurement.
{"formula": "Cu2CrTi3(PO4)6", "space_group": "P1", "property": "relaxed structure and formation energy", "method": {"name": "r²SCAN+U (U = 3 eV on Cu, 1 eV on Cr and 1.4 eV on Ti)", "program": "dft", "known_error": "On oxides, oxysalts and halides of mono- and divalent Cu in our tests, each left out of the fit of its elements' energies, it missed measured formation enthalpies by 0.02 eV per atom on average. Its competing phases and elements may have used any of our builds. Put on one zero, their energies agreed within 0.13 meV per atom in nine of ten, but about one magnetic run in fifty ended in another state."}, "notes": ["A learned potential took the relaxation's first steps, and DFT finished it. No distortion of lower symmetry was looked for, except any that an order of spins or orbitals brings, so the crystal may be unstable against one.", "The hull is built from a list of measured and predicted phases of these elements, in the same method. Most of those were relaxed by a learned potential and then loosely by DFT, which in a few left the potential's cell as it was.", "The energies of the metals with a U, and of O₂, F₂ and Cl₂, each have a shift that is fitted to measured formation enthalpies.", "The states at the Fermi level are averaged over about 0.1 eV.", "A label such as Cu1 counts that element's sites, in the structure's order.", "The formation energy is relative to Cu's fitted energy, Cr's fitted energy, Ti's fitted energy, black P (measured enthalpies usually start from red P or else from white P, which lies higher) and O₂'s fitted energy.", "r²SCAN+U can choose the wrong magnetic order, or give one to a crystal that really has none.", "With a U, an order of the d orbitals can distort a crystal far more than it really does."], "caution": "Some of these results are doubtful; see the notes after them.", "structure": {"cell": {"a": 8.404, "b": 8.523, "c": 8.526, "alpha": 60.26, "beta": 60.72, "gamma": 60.75}, "sites": [["Cu", "1a", 0, 0, 0], ["Cu", "1a", 0.4989, 0.4973, 0.506], ["Cr", "1a", 0.4187, 0.8614, 0.8622], ["Ti", "1a", 0.0682, 0.6466, 0.6454], ["Ti", "1a", 0.5702, 0.1471, 0.1442], ["Ti", "1a", 0.9252, 0.3605, 0.3587], ["P", "1a", 0.2402, 0.2488, 0.9643], ["P", "1a", 0.247, 0.9612, 0.5452], ["P", "1a", 0.2554, 0.5415, 0.2535], ["P", "1a", 0.7363, 0.4691, 0.7506], ["P", "1a", 0.7423, 0.0439, 0.4642], ["P", "1a", 0.752, 0.757, 0.0383], ["O", "1a", 0.0633, 0.3134, 0.1241], ["O", "1a", 0.067, 0.1211, 0.4983], ["O", "1a", 0.0757, 0.4904, 0.3216], ["O", "1a", 0.2212, 0.0837, 0.9547], ["O", "1a", 0.2295, 0.9491, 0.7375], ["O", "1a", 0.2364, 0.7314, 0.09], ["O", "1a", 0.2525, 0.4134, 0.7728], ["O", "1a", 0.2604, 0.7677, 0.5604], ["O", "1a", 0.2699, 0.5565, 0.4189], ["O", "1a", 0.4231, 0.1886, 0.0073], ["O", "1a", 0.4268, 0.0056, 0.3808], ["O", "1a", 0.435, 0.3796, 0.1941], ["O", "1a", 0.5575, 0.6283, 0.8029], ["O", "1a", 0.5613, 0.0114, 0.6233], ["O", "1a", 0.5687, 0.8118, 0.0058], ["O", "1a", 0.7304, 0.4419, 0.5869], ["O", "1a", 0.7386, 0.2393, 0.4354], ["O", "1a", 0.7502, 0.594, 0.231], ["O", "1a", 0.7522, 0.2768, 0.9168], ["O", "1a", 0.7592, 0.0563, 0.2695], ["O", "1a", 0.7712, 0.9244, 0.0481], ["O", "1a", 0.9214, 0.5108, 0.6876], ["O", "1a", 0.9252, 0.882, 0.5057], ["O", "1a", 0.9325, 0.6957, 0.8769]], "relaxed_in": "r²SCAN+U (U = 3 eV on Cu, 1 eV on Cr and 1.4 eV on Ti)", "before_relaxation": {"source": "a calculated one from the Alexandria database", "space_group": "R3", "cell": {"a": 8.619, "c": 21.004}, "sites": [["Cu", "3a", 0, 0, 0], ["Cu", "3a", 0, 0, 0.4993], ["Cr", "3a", 0, 0, 0.6396], ["Ti", "3a", 0, 0, 0.1422], ["Ti", "3a", 0, 0, 0.357], ["Ti", "3a", 0, 0, 0.8556], ["P", "9b", 0, 0.2923, 0.2494], ["P", "9b", 0.0002, 0.7099, 0.7478], ["O", "9b", 0, 0.1885, 0.3094], ["O", "9b", 0.0009, 0.8135, 0.8084], ["O", "9b", 0.0069, 0.8082, 0.6874], ["O", "9b", 0.022, 0.1858, 0.9205], ["O", "9b", 0.0259, 0.8378, 0.4201], ["O", "9b", 0.1496, 0.4757, 0.8566], ["O", "9b", 0.1651, 0.6814, 0.7467], ["O", "9b", 0.1697, 0.4777, 0.2429]]}}, "values": {"formation_energy_eV_per_atom": -2.533, "energy_above_hull_meV_per_atom": 14, "band_gap_eV": 0.0, "states_at_fermi_level_per_eV_per_atom": 0.3, "unenhanced_sommerfeld_coefficient_mJ_per_K2_per_mol_of_atoms": 0.7, "density_g_per_cm3": 3.39, "volume_Å3_per_atom": 12.15, "magnetic_order": "ferrimagnetic", "kind_of_order_is_decided_in_this_method": false, "net_moment_μB_per_formula_unit": 2.0, "dimensions_of_bonding": 3, "is_polar": true, "nearest_neighbours_Å": {"P–O": 1.5, "Ti–O": 1.88, "Cr–O": 1.93, "Cu–O": 2.11}, "neighbours": {"Cu1": "6 O at 2.11 to 2.32 Å", "Cu2": "6 O at 2.14 to 2.36 Å", "Cr": "6 O at 1.93 to 2.02 Å [CrO₆ octahedron, angles 80 to 98°]", "Ti1, Ti2 and Ti3": "6 O at 1.88 to 2.05 Å [TiO₆ octahedron, angles 79 to 98°]", "P1, P2, P3, P4, P5 and P6": "4 O at 1.50 to 1.56 Å", "O1, O2, O3, O10, O11, O12, O22, O23 and O24": "1 P at 1.53 to 1.54 Å and 1 Ti at 1.88 to 1.90 Å (P–O–Ti 155 to 158°)", "O4, O5 and O6": "1 P at 1.52 to 1.54 Å, 1 Cr at 1.98 to 2.02 Å and 1 Cu at 2.11 to 2.25 Å", "O7, O8, O9, O16, O17, O18, O19, O20 and O21": "1 P at 1.53 to 1.56 Å, 1 Ti at 1.97 to 2.05 Å and 1 Cu at 2.11 to 2.36 Å", "O13, O14 and O15": "1 P at 1.50 Å and 1 Cr at 1.93 to 1.94 Å (P–O–Cr 154 to 155°)"}, "shortest_distances_of_other_pairs_Å": {"Cu–Cr": 2.9, "Cu–Ti": 2.96}, "lowest_mixture_of_other_formulas": [{"formula": "TiP2O7", "space_group": "P2_1/c", "share_of_atoms": 0.694, "formation_energy_eV_per_atom": -2.761, "structure_is_by_analogy": true}, {"formula": "CuCrO2", "space_group": "R-3m", "share_of_atoms": 0.111, "formation_energy_eV_per_atom": -1.759, "structure_is_from": "the Materials Project"}, {"formula": "CuTi2O2(PO4)2", "space_group": "P2_1/c", "share_of_atoms": 0.104, "formation_energy_eV_per_atom": -2.629, "structure_is_from": "OQMD"}, {"formula": "Cu3(PO4)2", "space_group": "P-1", "share_of_atoms": 0.09, "formation_energy_eV_per_atom": -1.772, "structure_is_from": "the Materials Project"}], "energy_above_that_mixture_meV_per_atom": 14}, "notes_on_the_results": {"notes": ["The crystal's relaxation began in space group R3 with 36 atoms in the primitive cell, and didn't keep that symmetry.", "Through its 6 O, Cu1 shares faces with 1 Cr and 1 Ti, and corners with 6 P. Through its 6 O, Cu2 shares faces with 2 Ti, and corners with 6 P. Through its 6 O, Cr shares a face with 1 Cu, and corners with 6 P. Through its 6 O, each Ti shares a face with 1 Cu, and corners with 6 P. Through its 4 O, each P shares corners with 2 Cu, 1 Cr and 3 Ti.", "No other structure of this formula was found to lie lower.", "The magnetic order is undecided, since the lowest states are too close to rank with confidence.", "Occupations of the d shells' natural orbitals, out of 1 for each spin, with U = 1 eV on Cr and 3 eV on Cu and 1.4 eV on Ti: Cu2, majority 1.00 × 2, 0.99 × 3 and minority 1.00 × 2, 0.99 × 2, 0.66; Cu1, majority 1.00 × 2, 0.99 × 3 and minority 1.00 × 3, 0.99, 0.52; Cr, majority 0.98, 0.97 × 2, 0.27 × 2 and minority 0.22 × 2, 0.09 × 2, 0.08; Ti3, 0.28, 0.27, 0.18, 0.17, 0.14 in both spins. Other sites are left out.", "The electrons with a U may settle in several states, and this is the lowest that a search found in this cell. The orbitals with a U have less symmetry than the starting structure, and the atoms were free to follow.", "Its Fermi level lies less than 0.1 eV above a gap of about 1.0 eV, with 1 electron between them for every 36 atoms, and less than 0.1 eV below a gap of about 1.4 eV, with 1 hole between them for every 36 atoms.", "The crystal comes out as a metal with its U, which suits insulators: a U favours moments, and an order of charges or orbitals that would open a gap can be missed."]}, "run_times": {"relaxation_and_ground_state": ["The learned potential PET-OMat, first guess at the structure, which DFT may not use (36 atoms): 12 s on 4 vCPUs (AMD EPYC).", "r²SCAN+U single point, 3 runs (36 atoms, spin-polarised): from 40 s (3×3×3 k-mesh) to 2.1 min (48 k-points, light settings) on 16 vCPUs (AMD EPYC), summing to 4.8 min.", "r²SCAN+U single point, 9 runs (72 atoms, spin-polarised): from 12 min (24 k-points, light settings) to 29 min (108 k-points) on 32 vCPUs, summing to 2.5 h.", "r²SCAN+U search for the lowest filling of the orbitals, 3 runs (36 atoms, spin-polarised, light settings): from 8.0 min (8 k-points) to 12 min (9 k-points) on 4 vCPUs (AMD EPYC), summing to 29 min.", "r²SCAN+U single point, 23 runs: from 20 s (36 atoms, 48 k-points, light settings) to 97 s (72 atoms, 24 k-points, spin-polarised, light settings) on 16 vCPUs (AMD EPYC), summing to 22 min.", "r²SCAN+U relaxation, 6 runs (36 atoms): from 5.2 min (6×6×6 k-mesh, spin-polarised, 2 steps) to 11 min (5×5×5 k-mesh, spin-polarised, 16 steps) on 16 vCPUs (AMD EPYC), summing to 40 min.", "r²SCAN+U single point, with its SCF unconverged, 6 runs (72 atoms, 24 k-points, spin-polarised, light settings): 9.1 to 14 min each on 16 vCPUs (AMD EPYC), summing to 68 min.", "r²SCAN+U single point, with its SCF unconverged (72 atoms, 108 k-points, spin-polarised): 23 min on 32 vCPUs (AMD EPYC).", "r²SCAN+U single point with band energies, 2 runs (36 atoms, 6×6×6 k-mesh, spin-polarised): 3.1 min (bands at 7 k-points) and 4.8 min (bands at 260 k-points) on 16 vCPUs (AMD EPYC).", "Together these used 131 vCPU-hours."]}}